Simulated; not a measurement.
{"formula": "BiAlO3", "space_group": "Pcca", "property": "refractive index and optical absorption", "method": {"name": "r²SCAN by independent particles, moved to HSE06's gap, without excitons, local fields, phonons or spin–orbit coupling", "program": "dft", "known_error": "In our tests on 54 crystals with direct gaps over 1.2 eV, it missed the refractive index measured below the gap by 3% on average, while Abbe numbers were about a quarter too high, and absorption near the edge was often only half the measured."}, "notes": ["If p, d or f levels of Bi form a band edge, spin–orbit coupling mixes them, which can brighten a weak or forbidden transition, though not one that parity forbids, and can shrink the spread between polarisations.", "The onsets share the error of HSE06's gap. In our tests on 56 compounds of Tl, Pb or Bi, HSE06 without spin–orbit coupling missed the measured gap by 0.5 eV on average, and was usually too wide.", "Coordinates of k are in the reciprocal axes of the conventional cell.", "The remaining notes are on the crystal's structure and ground state.", "With spin–orbit coupling a gap in r²SCAN is usually too narrow, so it needn't be nearer the real one than the gap without."], "caution": "Some of these results are doubtful; see the notes after them.", "structure": {"cell": {"a": 5.335, "b": 5.052, "c": 9.905}, "sites": [["Bi", "4d", 0.25, 0, 0.1094], ["Al", "4e", 0.25, 0.5, 0.3536], ["O", "4c", 0, 0.3842, 0.25], ["O", "8f", 0.1091, 0.2356, 0.9443]], "relaxed_in": "r²SCAN", "starting_structure": "a guess, made by putting other elements into another crystal's structure, and relaxing or resizing it with learned potentials"}, "values": {"refractive_index_at_long_wavelengths": 2.07, "electronic_permittivity": 4.3, "refractive_index_at_589_nm": 2.13, "refractive_index_at_589_nm_by_polarisation": {"along a": 2.17, "along b": 2.13, "along c": 2.1}, "birefringence_at_long_wavelengths": 0.054, "birefringence_at_589_nm": 0.066, "abbe_number": 26, "onset_of_direct_absorption_at_1_per_μm_eV": 4.19, "onset_above_band_gap_eV": 0.69, "onset_of_direct_absorption_at_10_per_μm_eV": 4.93, "direct_absorption_at_589_nm_per_μm": 0, "efficiency_of_an_ideal_solar_cell_0.5_μm_thick_by_direct_absorption_percent": 0.0}, "ground_state": {"method": "r²SCAN", "program": "dft", "energy_above_hull_meV_per_atom": 46, "magnetic_order": "none"}, "notes_on_the_results": {"notes": ["Every transition is moved up by 0.68 eV, which makes the least direct gap 3.54 eV, as in HSE06. The band gap in HSE06 is 3.50 eV, and without phonons nothing is absorbed between the two.", "The transition across r²SCAN's least direct gap, at the zone-boundary point k = (0, 0.5, 0), is forbidden or nearly so: its Kane energy 2|p|²/m is under 0.01 eV. The first transition at that point whose mean Kane energy is 1 eV or more lies 0.60 eV higher.", "Direct absorption that is under 1 per μm, but can still matter in a thick piece, begins at the least direct gap of 3.54 eV.", "Some polarisation reaches 1 per μm at 4.15 eV, and at 4.58 eV all of them do, a spread of 0.43 eV. By axis, it is first reached at 4.58 eV along a, 4.15 eV along b and 4.35 eV along c.", "Up to 11 eV, the mean ε₂, smoothed, has a peak of 7.0 at 6.9 eV.", "Spin–orbit coupling, which is left out, narrows the least direct gap by 0.24 eV, and may move the onsets by as much.", "The remaining notes are on the crystal's structure and ground state.", "Without spin–orbit coupling, a wide gap in r²SCAN of an oxide of Bi is typically within about 10% of the measured edge of absorption."]}, "run_times": {"this_property": ["HSE06 single point with band energies (20 atoms, 54 k-points, bands at 5 k-points): 25 s on 16 vCPUs (AMD EPYC).", "r²SCAN single point with independent-particle optics, 2 runs (20 atoms, 64 k-points): 11 s (1 k-point for the optics, 32 empty bands) and 4.6 min (59 empty bands) on 4 vCPUs (AMD EPYC).", "Together these used 26 vCPU-minutes."]}}